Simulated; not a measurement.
{"title": "Cl* + H* → HCl(g), at neighbouring atoms of two dimers in one row (Ge–Cl and Ge–H) on Ge(001)-2×1, with one P atom as the first atom's partner in its dimer", "sort": "recombinative desorption", "process": "epitaxy on Ge from the vapour, or its doping, pretreatment or contamination", "equation": "Cl* + H* → HCl(g)", "surface": "Ge(001)-2×1, with one P atom as the first atom's partner in its dimer: rows of dimers, eight to a cell. It is clean but for the reacting site. The site is neighbouring atoms of two dimers in one row (Ge and Ge), of which the first bears Cl and the second H. In the equation, * marks a group on the surface.", "series": [{"series": "recombinative desorption, as the crystal changes (reaction: Cl* + H* → HCl(g); face: (001)-2×1; cover of the other sites: none; site: neighbouring atoms of two dimers in one row; a guest atom: with one P atom as the first atom's partner in its dimer)", "what_changes": "the crystal", "here": "Ge, at neighbouring atoms of two dimers in one row (Ge–Cl and Ge–H)"}, {"series": "recombinative desorption, as a guest atom changes (reaction: Cl* + H* → HCl(g); crystal: Ge; face: (001)-2×1; cover of the other sites: none; at neighbouring atoms of two dimers in one row (Ge–Cl and Ge–H))", "what_changes": "a guest atom", "here": "with one P atom as the first atom's partner in its dimer"}, {"series": "recombinative desorption, as the reaction changes (crystal: Ge; face: (001)-2×1; cover of the other sites: none; site: neighbouring atoms of two dimers in one row; a guest atom: with one P atom as the first atom's partner in its dimer)", "what_changes": "the reaction", "here": "Cl* + H* → HCl(g), at neighbouring atoms of two dimers in one row (Ge–Cl and Ge–H)"}, {"series": "recombinative desorption, as the cover of the other sites changes (reaction: Cl* + H* → HCl(g); crystal: Ge; face: (001)-2×1; a guest atom: with one P atom as the first atom's partner in its dimer; at neighbouring atoms of two dimers in one row (Ge–Cl and Ge–H))", "what_changes": "the cover of the other sites", "here": "none"}], "method": {"slab": "The slab has 7 atomic layers, and was built at the bulk's r²SCAN+rVV10 lattice constants. Its lowest two layers are held, as is the underside's ending of H. The top's reconstruction and cover were chosen, and weren't tested against others. For this record DFT relaxed all but the 64 held atoms of the slab's 146 (Ge₁₁₁PH₃₃Cl), in a periodic cell of 16.00 by 16.00 Å at 90° (2.56 nm²) that is 25 Å high.", "dft": "Plane-wave PAW DFT in our DFT code, with a cutoff of 510 eV (around which the plane waves fade out), the single k-point (0.25, 0.25), Gaussian smearing of 0.02 eV and a dipole correction. Each gas is one molecule in a box, at the same cutoff. Structures were converged on r²SCAN+rVV10's own forces, to 0.03 eV/Å unless a doubt says otherwise, by our optimiser, in which a learned potential only chooses the next point. Each energy is then a single point with a search for lower electronic states, magnetic ones included. The values in HSE06-D3(BJ), rev-vdW-DF2 and RPBE are such single points on r²SCAN+rVV10's structures, and not those methods' own minima or saddles. RPBE has no dispersion term, so can put a state that dispersion binds, as it does a large adsorbed molecule, far too high.", "search": "Paths were searched with the potential PET-MAD (PET-MAD-S 1.6, learned from r²SCAN without spin), with D3(BJ) added. From 1 choice of reacting atoms it relaxed 283 poses with the bonds half made, tried to climb from 2 of them to saddles, and drove the bonds from 30 other starts, and found 27 paths, repeats included. 3 of the lowest paths were then tried in DFT. The record gives one that runs downhill from the gas if there is one, and otherwise the lowest, preferring those without side reactions. Each saddle has a negative curvature in DFT, and was followed down on both sides. A lower path, or another reaction altogether, may exist.", "zero_point_terms": "They are harmonic, from the vibrations of 9 atoms at and around the reacting bonds, with all the others held. Each is for r²SCAN+rVV10's own states, and needn't suit a method whose value is between others.", "warnings": "The optimiser's points go through the program's interface for dynamics, which can warn of a trajectory's energy whenever the search jumps to an unrelated structure. A real change of electronic state at a given structure shows against its single point, and is then listed as a doubt."}, "known_errors": ["This sort of step missed our check against measurements. Against 6 measured barriers to the desorption of H₂ from Si, Ge and diamond, and of HCl and HBr from Ge, with zero-point terms added and the lowest of our mechanisms for each, r²SCAN+rVV10 was off by 0.33 eV on average (15% of their mean size), and too high in 4. On the same structures the error was 0.34 eV (15%) in HSE06-D3(BJ), 0.43 eV (19%) in rev-vdW-DF2, 0.49 eV (21%) in RPBE. Of 8 differences over 0.3 eV between those cases, r²SCAN+rVV10 had the right sign in 8, and was off by 0.63 eV (39%) on average. Most of the references rest on desorption peaks with an assumed prefactor, and are uncertain by about 15%. The largest misses, on diamond, are each for one mechanism. ", "In 94 random steps of this kind, a second search with two to four times the tries found a path more than 0.1 eV lower, or one with no barrier, in 6, where barriers averaged 1.0 eV. Six slower ones hadn't ended, and neither search can find a mechanism that wasn't among its routes.", "On our structures, mostly of non-metals, VASP's single points repeated 133 of r²SCAN+rVV10's barriers to 0.008 eV on average (1% of their mean size), and 159 reaction energies to 0.012 eV (1%). A finer k-mesh moved such values by under 0.01 eV on average (under 1%), and by 0.17 eV at most.", "Energies are electronic ones, extrapolated to no smearing, with no zero-point, thermal or entropy terms and no spin–orbit coupling. They hold for this slab and coverage, and the slab's size wasn't varied for this case."], "reacting_bonds": {"site_and_mechanism": "the two groups join and leave", "bonds_to_form": ["Cl146–H145"], "bonds_to_break": ["Ge15–H145"], "bonds_free_to_break_or_stay": ["Ge11–Cl146"]}, "outcome": "One saddle was found on the path. The path's largest rise is from the surface before the step to the products apart.", "values": [{"quantity": "barrier", "definition": "The energy of the saddle less that of the surface before the step.", "eV": {"r²SCAN+rVV10": 2.0, "HSE06-D3(BJ)": 2.03, "rev-vdW-DF2": 1.57, "RPBE": 1.65}, "agreement": "The slab's 3 methods with dispersion span 0.46 eV, or 23% of r²SCAN+rVV10's value.", "zero_point_term_to_add_eV": {"r²SCAN+rVV10": -0.07}}, {"quantity": "reverse barrier", "definition": "The energy of the saddle less that of the path's end.", "eV": {"r²SCAN+rVV10": 0.19, "HSE06-D3(BJ)": 0.21, "rev-vdW-DF2": 0.19, "RPBE": 0.2}, "agreement": "The slab's 3 methods with dispersion span 0.02 eV, or 11% of r²SCAN+rVV10's value.", "zero_point_term_to_add_eV": {"r²SCAN+rVV10": -0.03}}, {"quantity": "largest rise", "definition": "Each method's own largest rise from one state to a later one, between the reactants and the products, among the states that it calculated. In r²SCAN+rVV10 it's from the surface before the step to the products apart.", "eV": {"r²SCAN+rVV10": 2.12, "HSE06-D3(BJ)": 2.11, "rev-vdW-DF2": 1.71, "RPBE": 1.65}, "agreement": "The slab's 3 methods with dispersion span 0.41 eV, or 19% of r²SCAN+rVV10's value.", "zero_point_term_to_add_eV": {"r²SCAN+rVV10": -0.06}}, {"quantity": "reaction energy", "definition": "The energy of the products apart less that of the surface before the step. It's negative where the step releases energy. The surface after is the lowest of 3 relaxed forms.", "eV": {"r²SCAN+rVV10": 2.12, "HSE06-D3(BJ)": 2.11, "rev-vdW-DF2": 1.71, "RPBE": 1.49}, "agreement": "The slab's 3 methods with dispersion agree on the sign, and span 0.41 eV, or 19% of r²SCAN+rVV10's value. RPBE, without dispersion, has the same sign as r²SCAN+rVV10.", "zero_point_term_to_add_eV": {"r²SCAN+rVV10": -0.06}}, {"quantity": "reaction energy before anything leaves", "definition": "The energy of the path's end less that of the surface before the step.", "eV": {"r²SCAN+rVV10": 1.81, "HSE06-D3(BJ)": 1.82, "rev-vdW-DF2": 1.38, "RPBE": 1.46}, "agreement": "The slab's 3 methods with dispersion agree on the sign, and span 0.44 eV, or 24% of r²SCAN+rVV10's value. RPBE, without dispersion, has the same sign as r²SCAN+rVV10.", "zero_point_term_to_add_eV": {"r²SCAN+rVV10": -0.04}}, {"quantity": "desorption energy of what leaves", "definition": "The energy of the products apart less that of the path's end. It includes the surface's relaxation afterwards, and no barrier to it was searched for.", "eV": {"r²SCAN+rVV10": 0.31, "HSE06-D3(BJ)": 0.29, "rev-vdW-DF2": 0.33, "RPBE": 0.03}, "agreement": "The slab's 3 methods with dispersion agree on the sign, and span 0.04 eV, or 13% of r²SCAN+rVV10's value.", "zero_point_term_to_add_eV": {"r²SCAN+rVV10": -0.02}}], "rate_constants": {"about": "log₁₀ of rates in s⁻¹ over one saddle at one site, by harmonic transition-state theory. Each takes its method's energies, and r²SCAN+rVV10's quantum vibrations of the atoms that the zero-point terms cover, with those under 50 cm⁻¹ raised to that. The spread is that of the methods with dispersion. It isn't the whole error, since tunnelling, other paths, anharmonic motion and the other atoms' entropy are left out. None is given where a barrier is too low for the theory, or from a molecule that the method binds by under 3kT. They haven't been checked against measurements, and aren't rates of growth or etching.", "tables": [{"of": "From the surface before the step over the saddle. The products lie above this saddle, so the whole step can be far slower.", "rates": [{"celsius": 300, "log10_per_second": {"r²SCAN+rVV10": -3.5, "HSE06-D3(BJ)": -3.7, "rev-vdW-DF2": 0.3, "RPBE": -0.4}, "spread_in_decades": 4.0}, {"celsius": 400, "log10_per_second": {"r²SCAN+rVV10": -0.9, "HSE06-D3(BJ)": -1.1, "rev-vdW-DF2": 2.3, "RPBE": 1.7}, "spread_in_decades": 3.4}, {"celsius": 500, "log10_per_second": {"r²SCAN+rVV10": 1.0, "HSE06-D3(BJ)": 0.8, "rev-vdW-DF2": 3.8, "RPBE": 3.2}, "spread_in_decades": 3.0}]}, {"of": "Backwards from the path's end over the saddle. The molecule can desorb instead, so this doesn't rank gases by how readily they react.", "rates": [{"celsius": 300, "log10_per_second": {"r²SCAN+rVV10": 10.9, "HSE06-D3(BJ)": 10.7, "rev-vdW-DF2": 10.9, "RPBE": null}, "spread_in_decades": 0.2}, {"celsius": 400, "log10_per_second": {"r²SCAN+rVV10": 11.1, "HSE06-D3(BJ)": 11.0, "rev-vdW-DF2": 11.1, "RPBE": null}, "spread_in_decades": 0.1}, {"celsius": 500, "log10_per_second": {"r²SCAN+rVV10": 11.3, "HSE06-D3(BJ)": 11.1, "rev-vdW-DF2": 11.2, "RPBE": null}, "spread_in_decades": 0.2}]}]}, "notes": ["Where two minima follow each other on the path, the saddle between them wasn't located. They can differ in conformation or in bonding.", "HSE06-D3(BJ)'s values are less sure, since the program warned of the surface after the step (gap may close)."], "states": {"about": "All of these are r²SCAN+rVV10's, unless a key names another method. An atom's number is its place in the cell, and a bonded neighbour is any atom within about 1.3 times the sum of the covalent radii, which at a saddle can be a mere contact. Energies count from the surface before the step, with any arriving gas far away. An imaginary wavenumber is from DFT's curvature along a direction that the optimiser's model gave, so its size is a lower limit. Stiff vibrations are the harmonic ones above 1300 cm⁻¹, of the atoms around the reacting bonds alone. Bader's charges are left out where their basins were doubtful, and on a slab with covalent bonds between like atoms, where their signs can mislead. Löwdin's are on another scale, and are too positive by the electrons that their orbitals miss, as their mean shows. Atoms' moments are Hirshfeld's. A slab's gap and edges are those of the whole thin slab at its k-points, surface states and underside included, so they aren't the material's own. Those points omit Γ, so they can overstate even the slab's gap, and serve only to compare states. Where a molecule has no bound empty level, its LUMO is a state of its box. The dipole is the whole cell's, and is positive where its positive end is on top.", "in_order": [{"state": "the surface before the step", "is": "a minimum", "energy_eV": 0.0, "lengths_Å": {"Cl146–H145": 4.01, "Ge15–H145": 1.54, "Ge11–Cl146": 2.19}, "stiff_vibrations_per_cm": [2064], "bonded_neighbours_Å": {"Ge11": "Cl146 2.19, P12 2.41, Ge23 2.47, Ge27 2.47", "Ge15": "H145 1.54, Ge27 2.44, Ge31 2.46, Ge16 2.52", "H145": "Ge15 1.54", "Cl146": "Ge11 2.19"}, "loewdin_charges_e": {"Ge11": 0.38, "Ge15": 0.1, "H145": -0.01, "Cl146": -0.27, "mean of all atoms": 0.03}, "moments_muB": {"cell": 1.0, "Ge16": 0.53}, "gap_eV": {"r²SCAN+rVV10": 0.69, "HSE06-D3(BJ)": 1.04}, "band_edges_from_the_vacuum_eV": {"r²SCAN+rVV10": {"highest_filled": -5.25, "lowest_empty": -4.56}, "HSE06-D3(BJ)": {"highest_filled": -5.36, "lowest_empty": -4.32}}, "dipole_e_Å": -0.36}, {"state": "the path's start", "is": "a minimum", "energy_eV": 0.0, "lengths_Å": {"Cl146–H145": 4.01, "Ge15–H145": 1.54, "Ge11–Cl146": 2.19}}, {"state": "the saddle", "is": "a saddle", "energy_eV": 2.0, "lengths_Å": {"Cl146–H145": 1.39, "Ge15–H145": 2.17, "Ge11–Cl146": 2.67}, "angles_deg": {"Ge15–H145–Cl146": 163, "Ge11–Cl146–H145": 87}, "imaginary_wavenumber_per_cm": 151, "stiff_vibrations_per_cm": [1403], "bonded_neighbours_Å": {"Ge11": "P12 2.35, Ge23 2.47, Ge27 2.47, Cl146 2.67", "Ge15": "Ge27 2.46, Ge31 2.49, Ge16 2.68", "H145": "Cl146 1.39", "Cl146": "H145 1.39, Ge11 2.67"}, "loewdin_charges_e": {"Ge11": 0.3, "Ge15": -0.07, "H145": 0.2, "Cl146": -0.09, "mean of all atoms": 0.03}, "moments_muB": {"cell": 1.0, "Ge15": 0.33, "Ge16": 0.23}, "gap_eV": {"r²SCAN+rVV10": 0.41, "HSE06-D3(BJ)": 0.68}, "dipole_e_Å": -0.17}, {"state": "intermediate 1", "is": "a minimum", "energy_eV": 1.91, "lengths_Å": {"Cl146–H145": 1.32, "Ge15–H145": 2.58, "Ge11–Cl146": 2.91}}, {"state": "the path's end", "is": "a minimum", "energy_eV": 1.81, "lengths_Å": {"Cl146–H145": 1.35, "Ge15–H145": 5.8, "Ge11–Cl146": 5.13}, "stiff_vibrations_per_cm": [1978], "bonded_neighbours_Å": {"Ge11": "P12 2.47, Ge23 2.55, Ge27 2.56", "Ge15": "Ge27 2.43, Ge31 2.44, Ge16 2.52", "H145": "Cl146 1.35", "Cl146": "H145 1.35, Ge10 2.76"}, "loewdin_charges_e": {"Ge11": -0.02, "Ge15": 0.2, "H145": 0.22, "Cl146": -0.09, "mean of all atoms": 0.03}, "moments_muB": {"cell": 1.0, "P12": 0.41}, "gap_eV": {"r²SCAN+rVV10": 0.37, "HSE06-D3(BJ)": 0.68}, "dipole_e_Å": -0.15, "other_bonds_since_the_reactants": "Ge10–Cl146 formed"}, {"state": "the surface after the step", "is": "a minimum", "bonded_neighbours_Å": {"Ge11": "P12 2.35, Ge27 2.44, Ge23 2.44", "Ge15": "Ge16 2.51, Ge27 2.52, Ge31 2.53"}, "loewdin_charges_e": {"Ge11": 0.17, "Ge15": -0.08, "mean of all atoms": 0.03}, "moments_muB": {"cell": 1.0, "Ge11": 0.25, "Ge8": 0.15, "Ge16": 0.15}, "gap_eV": {"r²SCAN+rVV10": 0.25, "HSE06-D3(BJ)": 0.4}, "band_edges_from_the_vacuum_eV": {"r²SCAN+rVV10": {"highest_filled": -4.67, "lowest_empty": -4.42}, "HSE06-D3(BJ)": {"highest_filled": -4.57, "lowest_empty": -4.17}}, "dipole_e_Å": -0.16}, {"state": "the leaving gas", "is": "a molecule of HCl", "lengths_Å": {"Cl146–H145": 1.28}, "stiff_vibrations_per_cm": [2973], "bonded_neighbours_Å": {"H145": "Cl146 1.28", "Cl146": "H145 1.28"}, "loewdin_charges_e": {"H145": 0.28, "Cl146": -0.19, "mean of all atoms": 0.05}, "homo_lumo_gap_eV": {"r²SCAN+rVV10": 7.77, "HSE06-D3(BJ)": 8.29}}]}, "structures": {"about": "Positions in Å of the reacting groups and the atoms that hold them, with the vacuum along +z. The slab is periodic in its plane, so two bonded atoms may be printed a cell apart. The minima and saddles are r²SCAN+rVV10's.", "the path's start": "Ge10 3.03 8.00 14.93; Ge11 8.95 8.00 15.19; P12 11.35 7.98 15.39; Ge15 8.73 12.02 15.33; Ge16 11.24 11.91 15.38; Ge23 8.12 5.98 14.04; Ge27 8.13 10.03 14.05; Ge31 8.12 14.08 14.14; H145 8.19 11.96 16.77; Cl146 8.21 7.98 17.25", "the saddle": "Ge10 3.02 8.00 14.92; Ge11 9.02 8.08 14.89; P12 11.34 8.01 15.31; Ge15 8.73 11.92 15.51; Ge16 11.40 11.90 15.74; Ge23 8.09 5.94 14.10; Ge27 8.13 10.16 13.90; Ge31 8.11 13.94 14.20; H145 8.37 10.21 16.81; Cl146 8.30 8.91 17.32", "the path's end": "Ge10 3.06 8.04 15.02; Ge11 8.87 8.00 15.71; P12 11.25 8.00 15.06; Ge15 8.99 11.99 14.88; Ge16 11.38 11.93 15.70; Ge23 8.11 6.14 14.13; Ge27 8.10 9.86 14.13; Ge31 8.10 14.13 14.14; H145 3.91 10.15 17.00; Cl146 4.11 8.89 17.42"}, "run_times": ["relaxations with the learned potential PET-MAD and D3(BJ) (146 atoms): 34 s on 8 vCPUs (AMD EPYC).", "a run of our DFT code that needed more memory, 13 runs (144 to 146 atoms): 458 to 1,288 s each on 16 vCPUs (AMD EPYC, Intel Xeon, Intel Xeon 6975P-C).", "r²SCAN+rVV10 relaxation in our DFT code, with the learned potential PET-MAD choosing the steps, 7 runs (144 to 146 atoms): 230 to 712 s each on 32 vCPUs (AMD EPYC, Intel Xeon).", "r²SCAN+rVV10 single point in our DFT code, with a search for lower electronic states, 11 runs (144 to 146 atoms): 385 to 901 s each on 16 vCPUs (AMD EPYC, Intel Xeon).", "search for the step's paths with the learned potential PET-MAD and D3(BJ), 2 runs (146 atoms): 3,240 to 5,168 s each on 16 vCPUs (AMD EPYC).", "r²SCAN+rVV10 search for saddles and their ends in our DFT code, with the learned potential PET-MAD choosing the steps, 2 runs (146 atoms): 54,044 to 54,237 s each on 32 vCPUs (Intel Xeon).", "search for the lowest product with the learned potential PET-MAD and D3(BJ) (146 atoms): 170 s on 16 vCPUs (AMD EPYC).", "r²SCAN+rVV10 relaxation of a molecule in our DFT code, with the learned potential PET-MAD choosing the steps, 2 runs (2 atoms): 17 to 32 s each on 8 vCPUs (AMD EPYC, Intel Xeon).", "r²SCAN+rVV10 single point of a molecule in our DFT code, with a search for lower electronic states, 2 runs (2 atoms): 16 to 20 s each on 8 vCPUs (AMD EPYC).", "rev-vdW-DF2 single point of a molecule in our DFT code, with a search for lower electronic states, 2 runs (2 atoms): 14 to 15 s each on 8 vCPUs (AMD EPYC).", "RPBE single point of a molecule in our DFT code, with a search for lower electronic states, 2 runs (2 atoms): 10 s each on 8 vCPUs (AMD EPYC).", "HSE06-D3(BJ) single point of a molecule in our DFT code, with a search for lower electronic states, 2 runs (2 atoms): 16 to 19 s each on 8 vCPUs (AMD EPYC).", "rev-vdW-DF2 single point in our DFT code, with a search for lower electronic states, 2 runs (144 to 146 atoms): 348 to 845 s each on 16 vCPUs (Intel Xeon).", "RPBE single point in our DFT code, with a search for lower electronic states, 2 runs (144 to 146 atoms): 337 to 1,148 s each on 16 vCPUs (Intel Xeon).", "HSE06-D3(BJ) single point in our DFT code, with a search for lower electronic states, 2 runs (144 to 146 atoms): 44 to 47 s each on one H100.", "r²SCAN+rVV10 force constants by finite differences in our DFT code, 4 runs (144 to 146 atoms): 1,626 to 3,946 s each on 32 vCPUs (AMD EPYC, Intel Xeon).", "r²SCAN+rVV10 force constants by finite differences in our DFT code, 2 runs (2 atoms): 27 to 31 s each on 8 vCPUs (AMD EPYC).", "rev-vdW-DF2 single points on 3 structures in our DFT code, with a search for lower electronic states (146 atoms): 1,057 s on 16 vCPUs (AMD EPYC).", "RPBE single points on 3 structures in our DFT code, with a search for lower electronic states (146 atoms): 691 s on 16 vCPUs (AMD EPYC).", "HSE06-D3(BJ) single points on 3 structures in our DFT code, with a search for lower electronic states (146 atoms): 132 s on one H100."]}